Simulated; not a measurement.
{"formula": "CrP4O11", "space_group": "P2_1/c", "property": "Bader charges", "method": {"name": "r²SCAN+U (U = 1 eV on Cr), with Bader's analysis of the density", "program": "our DFT code", "known_error": "In our tests on over 100 crystals, our DFT code's and VASP's mean charges of an element differed by 0.01 e in the median, and by about 0.3 e at most, in perchlorates, where our DFT code's match a calculation with all the electrons."}, "notes": ["Sites are numbered by element in the order of the structure's list, and are given only where an element's atoms differ by 0.05 e or more.", "A Bader charge is not an oxidation state: in a salt it's usually smaller, and in an alloy it also counts how the atoms share the space.", "Our own script averages the atoms' charges, and gives any maximum of the density on a bond between two like atoms of a non-metal or metalloid to those atoms.", "The remaining notes are on the crystal's structure and ground state.", "In our tests on oxides, the gap in r²SCAN with a U missed measured ones by 0.5 eV on average, and was about as often too wide as too narrow.", "r²SCAN+U can choose the wrong magnetic order, or give one to a crystal that really has none."], "caution": "The crystal's structure or ground state is in some doubt; see the notes after the results.", "structure": {"cell": {"a": 8.542, "b": 12.398, "c": 11.512, "beta": 133.46}, "sites": [["Cr", "4e", 0.0125, 0.0279, 0.2432], ["P", "4e", -0.0023, 0.2178, 0.6067], ["P", "4e", 0.3392, 0.5051, 0.6504], ["P", "4e", 0.3335, 0.1472, 0.6045], ["P", "4e", 0.3639, 0.671, 0.2355], ["O", "4e", 0.0065, 0.1128, 0.6703], ["O", "4e", 0.0437, 0.18, 0.1896], ["O", "4e", 0.1532, 0.2144, 0.5721], ["O", "4e", 0.2177, 0.5405, 0.6909], ["O", "4e", 0.2342, 0.7342, 0.0741], ["O", "4e", 0.2367, 0.6141, 0.2569], ["O", "4e", 0.2467, 0.0156, 0.9869], ["O", "4e", 0.2629, 0.0738, 0.4767], ["O", "4e", 0.4597, 0.0904, 0.7692], ["O", "4e", 0.4764, 0.1018, 0.2579], ["O", "4e", 0.5108, 0.7372, 0.8666]], "relaxed_in": "r²SCAN+U (U = 1 eV on Cr)", "starting_structure": "a calculated one from the Materials Project"}, "values": {"mean_charges_e": {"Cr": 1.65, "P": 3.87, "O": -1.56}, "charges_of_unlike_sites_e": {"P1": 3.88, "P2": 3.84, "P3": 3.9, "P4": 3.87, "O1": -1.54, "O2": -1.53, "O3": -1.6, "O4": -1.54, "O5": -1.6, "O6": -1.52, "O7": -1.52, "O8": -1.52, "O9": -1.59, "O10": -1.59, "O11": -1.59}, "mean_basin_volumes_Å3": {"Cr": 10.6, "P": 3.0, "O": 16.7}}, "ground_state": {"method": "r²SCAN+U", "program": "our DFT code", "energy_above_hull_meV_per_atom": 73, "magnetic_order": "antiferromagnetic", "kind_of_order_is_decided_in_this_method": false}, "notes_on_the_results": {"notes": ["The basins leave out 7% of the cell, where the density is under 0.001 electrons per bohr³.", "The remaining notes are on the crystal's structure and ground state.", "The magnetic order is undecided, since the lowest states are too close to rank with confidence."]}, "run_times": {"this_property": ["Our DFT code, r²SCAN+U single point with Bader charges (64 atoms, 48 k-points, spin-polarised): 6.2 min on 16 vCPUs (Intel Xeon)."]}}